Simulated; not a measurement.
{"formula": "Nb2Ni3Zn", "space_group": "Fmmm", "property": "electric field gradients and quadrupole couplings", "method": {"name": "r²SCAN", "program": "our DFT code", "known_error": "In our tests on 74 crystals, 83 quadrupole couplings of various elements lay typically 10% from the measured ones, and within 25% four times in five, though small ones can be far off."}, "notes": ["The gradients are for atoms at rest. Vzz is the tensor's principal value of largest size. A coupling is the size of eQVzz/h, for the isotope's tabulated quadrupole moment Q (Stone, IAEA, INDC(NDS)-0833, 2021). A site's number counts its element's sites in the structure's order."], "caution": "Some of these results are doubtful; see the notes after them.", "values": {"sites": {"Nb1": {"Vzz_1e21_V_per_m2": 5.89, "asymmetry": 0.39, "Vzz_axis": "along a (towards a neighbouring Nb)", "isotope": "93Nb", "quadrupole_coupling_size_MHz": 45.6, "highest_NQR_line_MHz": 7.5}, "Nb2": {"Vzz_1e21_V_per_m2": 7.41, "asymmetry": 0.29, "Vzz_axis": "along a (towards a neighbouring Nb)", "isotope": "93Nb", "quadrupole_coupling_size_MHz": 57.3, "highest_NQR_line_MHz": 9.49}, "Ni1": {"Vzz_1e21_V_per_m2": 2.45, "asymmetry": 0.82, "isotope": "61Ni", "quadrupole_coupling_size_MHz": 9.61, "highest_NQR_line_MHz": 5.32}, "Ni2": {"Vzz_1e21_V_per_m2": 1.49, "asymmetry": 0.99, "isotope": "61Ni", "quadrupole_coupling_size_MHz": 5.83, "highest_NQR_line_MHz": 3.36}, "Zn": {"Vzz_1e21_V_per_m2": 4.66, "asymmetry": 0.02, "isotope": "67Zn", "quadrupole_coupling_size_MHz": 13.8, "highest_NQR_line_MHz": 4.13}}}, "structure": {"cell": {"a": 5.216, "b": 8.394, "c": 14.487}, "sites": [["Nb", "8f", 0.25, 0.25, 0.25], ["Nb", "8g", 0.246, 0, 0], ["Ni", "8i", 0, 0, 0.1675], ["Ni", "16m", 0, 0.2494, 0.4162], ["Zn", "8i", 0, 0, 0.334]], "relaxed_in": "r²SCAN", "starting_structure": "a calculated one from the Alexandria database"}, "ground_state": {"method": "r²SCAN", "program": "our DFT code", "energy_above_hull_meV_per_atom": 64, "magnetic_order": "none"}, "notes_on_the_results": {"notes": ["At Nb1, a coarser mesh of k-points changes the gradient by 7%.", "By Löwdin's projections, Nb1's d orbitals hold 4.65 electrons, and dxy + dx²−y² − (dxz + dyz)/2 − dz² is −0.22, with z along the axis of Vzz; Nb2's d orbitals hold 4.58 electrons, and dxy + dx²−y² − (dxz + dyz)/2 − dz² is −0.20, with z along the axis of Vzz. These counts move charge from anions to cations, so they compare only between sites with like neighbours, and to about 0.03 electron. A positive imbalance makes Vzz more positive, but uneven p orbitals, which aren't counted, often outweigh it.", "The gradient at Ni1 and Ni2 is less sure than the known error says. In our repeats of gradients over 0.3 × 10²¹ V/m² that passed our other checks, our DFT code's and VASP's sizes differed by over a quarter at 17 of 48 sites of Ni and 12 of 44 of Ir, against 4% of all others.", "At Ni1, Ni2 and Zn, a coarser mesh of k-points may change the gradient by up to a quarter, or by 0.04 × 10²¹ V/m² where it is small.", "Where the asymmetry is near 1, Vzz's sign and axis say little."]}, "run_times": {"this_property": ["Our DFT code, r²SCAN single point with electric field gradients, 2 runs (12 atoms): 12 s (600 k-points) and 25 s (1,152 k-points) on 16 vCPUs (AMD EPYC).", "Our DFT code, r²SCAN single point (12 atoms, 600 k-points): 20 s on 16 vCPUs (Intel Xeon).", "Together these used 15 vCPU-minutes."]}}